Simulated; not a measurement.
{"formula": "CsLaIn2Cl6", "space_group": "R3", "property": "relaxed structure and formation energy", "method": {"name": "r²SCAN+rVV10", "program": "dft"}, "notes": ["A learned potential took the relaxation's first steps, and DFT finished it. No distortion of lower symmetry was looked for, except any that an order of spins or orbitals brings, so the crystal may be unstable against one.", "The hull is built from a list of measured and predicted phases of these elements, in the same method. Most of those were relaxed by a learned potential and then loosely by DFT, which in a few left the potential's cell as it was.", "A label such as In1 counts that element's sites, in the structure's order.", "The formation energy is relative to bcc Cs, double hcp La, fcc In and Cl₂ molecules.", "Our list of phases has no other structure of this formula, so none was compared.", "The gap of a halide in r²SCAN+rVV10 is typically 25 to 35% too narrow, by our tests."], "caution": "Some of these results are doubtful; see the notes after them.", "values": {"formation_energy_eV_per_atom": -1.946, "energy_above_hull_meV_per_atom": 109, "cohesive_energy_eV_per_atom": 3.76, "band_gap_eV": 3.51, "gap_is_direct": false, "least_direct_gap_eV": 3.58, "density_g_per_cm3": 3.47, "volume_Å3_per_atom": 34.14, "magnetic_order": "none", "dimensions_of_bonding": 3, "is_polar": true, "nearest_neighbours_Å": {"La–Cl": 2.77, "In–Cl": 2.92, "Cs–Cl": 3.33}, "neighbours": {"Cs": "6 Cl (3 at 3.33 and 3 at 3.49 Å)", "La": "6 Cl (3 at 2.77 and 3 at 2.83 Å) [LaCl₆ octahedron, angles 78 to 102°]", "In1": "6 Cl (3 at 2.92 and 3 at 3.33 Å)", "In2": "6 Cl (3 at 3.16 and 3 at 3.17 Å)", "Cl1": "1 La at 2.77 Å, 2 In at 3.16 and 3.33 Å and 1 Cs at 3.49 Å", "Cl2": "1 La at 2.83 Å, 2 In at 2.92 and 3.17 Å and 1 Cs at 3.33 Å"}, "lowest_mixture_of_other_formulas": [{"formula": "Cs3In2Cl9", "space_group": "R-3c", "share_of_atoms": 0.467, "formation_energy_eV_per_atom": -1.942, "structure_is_from": "the Materials Project"}, {"formula": "LaCl3", "space_group": "P6_3/m", "share_of_atoms": 0.4, "formation_energy_eV_per_atom": -2.871, "structure_is_from": "the Materials Project"}, {"formula": "In", "share_of_atoms": 0.133}], "energy_above_that_mixture_meV_per_atom": 109}, "structure": {"cell": {"a": 8.15, "c": 17.803}, "sites": [["Cs", "3a", 0, 0, 0], ["La", "3a", 0, 0, 0.4604], ["In", "3a", 0, 0, 0.2333], ["In", "3a", 0, 0, 0.7529], ["Cl", "9b", -0.0002, 0.5999, 0.1957], ["Cl", "9b", 0.0368, 0.2673, 0.3507]], "relaxed_in": "r²SCAN+rVV10", "before_relaxation": {"source": "a calculated one from the Alexandria database", "space_group": "R3", "cell": {"a": 8.068, "c": 20.871}, "sites": [["Cs", "3a", 0, 0, 0], ["La", "3a", 0, 0, 0.4851], ["In", "3a", 0, 0, 0.2838], ["In", "3a", 0, 0, 0.7923], ["Cl", "9b", 0.0198, 0.6372, 0.218], ["Cl", "9b", 0.0309, 0.2782, 0.3953]]}}, "notes_on_the_results": {"notes": ["The crystal's relaxation moved far from the starting structure.", "Through its 6 Cl, La shares a face with 1 In, edges with 3 In, and corners with 3 In. Through its 6 Cl, In1 shares a face with 1 La, and corners with 3 La and 6 In (In–Cl–In 112 to 141°). Through its 6 Cl, In2 shares edges with 3 La, and corners with 6 In (In–Cl–In 112 to 141°). That count leaves out Cs.", "No moments survive from a start with parallel spins.", "The band gap is indirect, from a point near k = (0, 0, 0.83) to a point near k = (0.17, 0.4, 0.81). The least direct gap lies at the zone-boundary point k = (0, 0, 1.5). Here k is in the reciprocal axes of the conventional cell."], "on_the_method": {"known_error": "On compounds with a large volume per atom in our tests, it missed measured formation enthalpies by 0.06 eV per atom and volumes by 1.7% on average. Its competing phases and elements may have used any of our builds. Put on one zero, their energies agreed within 0.13 meV per atom in nine of ten, but about one magnetic run in fifty ended in another state."}}, "run_times": {"relaxation_and_ground_state": ["The learned potential PET-MAD, first guess at the structure, which DFT may not use (10 atoms): 12 s on 4 vCPUs (AMD EPYC).", "r²SCAN+rVV10 single point (10 atoms, 3×3×3 k-mesh, spin-polarised): 17 s on 4 vCPUs (Intel Xeon).", "r²SCAN+rVV10 relaxation, 2 runs (10 atoms, 3×3×3 k-mesh): 8 s (2 steps) and 21 s (9 steps) on 4 vCPUs (Intel Xeon).", "r²SCAN+rVV10 relaxation (10 atoms, 5×5×5 k-mesh, 2 steps): 10 s on 16 vCPUs (Intel Xeon).", "r²SCAN+rVV10 single point with band energies (10 atoms, 3×3×3 k-mesh, bands at 48 k-points): 9 s on 16 vCPUs (Intel Xeon).", "r²SCAN+rVV10 single point with band energies, 2 runs (10 atoms, 3×3×3 k-mesh): 20 s (bands at 15 k-points) and 28 s (bands at 25 k-points) on 4 vCPUs (Intel Xeon).", "Together these used 12 vCPU-minutes."]}}